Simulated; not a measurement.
{"formula": "YScO3", "space_group": "Pnma", "property": "point defect", "of": {"defect": "Mn on Sc's site"}, "method": {"name": "HSE06 supercell at one k-point, with the atoms held where r²SCAN left them after a search in PBEsol, and corrected for its size", "program": "VASP 6.6.1, with our DFT code for the band gap and the permittivities, and pydefect 0.10.1 for the correction", "known_error": "Twelve levels of V to Ni in five semiconductors, none an oxide or halide, lay 0.2 eV too near the valence band on average and up to 0.75."}, "notes": ["Charges from +4 to −2 were calculated, in a supercell of 80 atoms whose images lie 10.8 Å apart. There, at one mean-value k-point, away from Γ, VASP relaxed 39 defect structures with PBEsol, and then, with r²SCAN, the best at each charge that the defect held. A relaxation stops, often at its first step in the second functional, once it is predicted to gain under 4 meV more in the first or 8 meV in the second, and that gain is counted. One that runs out of steps may have up to 50 meV left. The size correction (after Kumagai and Oba) uses a static permittivity of 21 to 34 by axis.", "Only the nearest neighbours are listed, so longer bonds may be left out.", "The remaining notes are on the crystal's structure and ground state.", "The gap in r²SCAN is typically 20 to 30% too narrow, by our tests."], "caution": "Some of these results are doubtful; see the notes after them.", "values": {"host_band_gap_eV": 6.33, "stable_charges": [1, 0, -1], "transition_levels": [{"charges": "+1/0", "above_valence_band_eV": 2.23, "below_conduction_band_eV": 4.1}, {"charges": "0/-1", "above_valence_band_eV": 3.08, "below_conduction_band_eV": 3.25}]}, "structure": {"cell": {"a": 5.712, "b": 7.911, "c": 5.421}, "sites": [["Y", "4c", 0.0631, 0.25, 0.4803], ["Sc", "4a", 0, 0, 0], ["O", "4c", 0.4433, 0.25, 0.6292], ["O", "8d", 0.1939, 0.5677, 0.691]], "relaxed_in": "r²SCAN", "starting_structure": "a calculated one from the Materials Project"}, "ground_state": {"method": "r²SCAN", "program": "our DFT code", "energy_above_hull_meV_per_atom": 15, "magnetic_order": "none"}, "notes_on_the_results": {"notes": ["VASP then ran HSE06 on seven of the defect's structures and on the perfect cell, with the atoms held. Those are the states that were stable in r²SCAN or might become so, and the hybrid hasn't tested any other charge. The valence-band top is the perfect cell's highest level, moved by r²SCAN's step from its k-point to the true top, and the gap of 6.3 eV is HSE06's by our DFT code.", "As the Fermi level rises through the gap, the defect's charge goes from +1 to 0, then −1. (+1/0) lies 2.23 eV above the valence-band top and 4.10 eV below the conduction-band bottom. (0/−1) lies 3.08 eV above the valence-band top and 3.25 eV below the conduction-band bottom.", "Counting from the valence-band top, the study from r²SCAN's energies, in the same gap, has (+4/+1) at 0.02 eV; (+1/0) at 2.83 eV; (0/−1) at 3.41 eV. Not all of that study's levels are settled.", "At a charge of +1, with three unpaired electrons and 96% of the atoms' spin on one Mn, it has 6 O at 1.93 to 1.95 Å, where Sc had 6 O at 2.08 to 2.12 Å. At a charge of 0, with four unpaired electrons and 96% of the atoms' spin on one Mn, it has 6 O at 1.94 to 2.15 Å, where Sc had 6 O at 2.08 to 2.12 Å. At a charge of −1, with five unpaired electrons and 95% of the atoms' spin on one Mn, it has 6 O at 2.12 to 2.19 Å, where Sc had 6 O at 2.08 to 2.12 Å.", "In HSE06 some of the charge is in a band at a charge of +3, so that state is left out.", "At a charge of 0 at least one starting structure didn't settle, or rearranged the whole cell, and is left out. Where Mn has a partly filled d or f shell, its levels are less sure, since its structures and spins are r²SCAN's, and a hybrid too can misplace such a shell. Not every starting structure settled in the search for a distortion that traps an electron at a charge of +4, so a lower state at a charge of +3 may have been missed.", "HSE06 often makes so wide a gap too narrow, by a few tenths of an eV or, in the widest, by over 2 eV, so levels may lie further from one edge or both than is given, and one just inside the true gap may be missed."]}, "run_times": {"this_property": ["Our DFT code, r²SCAN single point (20 atoms, 36 k-points): 6 s on 4 vCPUs (AMD EPYC).", "Our DFT code, HSE06 single point with band energies (20 atoms, 24 k-points, bands at 1 k-point): 37 s on 16 vCPUs (AMD EPYC).", "Our DFT code, r²SCAN single point with band energies (20 atoms, 90 k-points, bands at 4 k-points): 14 s on 4 vCPUs (AMD EPYC).", "Our DFT code, r²SCAN DFPT Γ-point phonons, permittivity and Born charges with their ground state (20 atoms, 36 k-points, further k-points of its own for the field's response): 38 s on 16 vCPUs (AMD EPYC).", "pydefect, finite-size charge corrections, 50 runs: 2 to 5 s each on 4 vCPUs, summing to 2.1 min.", "Its runs, timed or not, include those on the perfect crystal, and the semilocal search for the defect's structures."]}}